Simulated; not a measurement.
{"formula": "Y4CoTe", "space_group": "Pnma", "property": "magnetic moments under pressure", "method": {"name": "r²SCAN, from cells of slightly less and more volume with the shape and atoms relaxed, at 0 K", "program": "dft", "known_error": "In our tests of r²SCAN on three strongly magnetic metals, the net moment's fall with pressure was within 12% of the measured one in two of them, but three times too small in YFe₂, and in 29 crystals whose d ln m/d ln V was 1 or more, another meta-GGA found no magnetic order in half, and typically differed by a factor of two in the rest."}, "notes": ["The values leave out spin–orbit coupling.", "The remaining notes are on the crystal's structure and ground state.", "r²SCAN can give a metal moments that are too large, or that the real one lacks, and can choose the wrong order."], "values": {"log_moment_slope_with_log_volume": 1.55, "hydrostatic_bulk_modulus_GPa": 54.2}, "structure": {"cell": {"a": 8.224, "b": 3.945, "c": 19.448}, "sites": [["Y", "4c", 0.0114, 0.25, 0.0681], ["Y", "4c", 0.3594, 0.25, 0.9497], ["Y", "4c", 0.3547, 0.25, 0.1457], ["Y", "4c", 0.4631, 0.25, 0.7169], ["Co", "4c", 0.237, 0.25, 0.549], ["Te", "4c", 0.2377, 0.25, 0.3121]], "relaxed_in": "r²SCAN", "starting_structure": "a calculated one from the Alexandria database"}, "ground_state": {"method": "r²SCAN", "program": "dft", "energy_above_hull_meV_per_atom": 46, "magnetic_order": "antiferromagnetic"}, "notes_on_the_results": {"notes": ["With 2% less and more volume (steps of 0.02 in ln V), and the shape and atoms relaxed, in the same magnetic order, the pressure changes by +1.13 and −1.04 GPa, which is a bulk modulus of 54.2 GPa. Each 1% of volume changes a by 0.33%, b by 0.24% and c by 0.42%.", "The integral of the spin density's size, which is 0.52 μB per atom, changes by −3.37% when squeezed and by +2.81% when stretched, so d ln m/d ln V is 1.55."]}, "run_times": {"this_property": ["r²SCAN relaxation in a fixed cell, 6 runs (24 atoms, 144 k-points, spin-polarised): from 4.2 min (5 steps) to 9.8 min (6 steps) on 16 vCPUs, summing to 42 min."]}}